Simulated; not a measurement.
{"formula": "FeBi2", "space_group": "I4/mcm", "property": "Bader charges", "method": {"name": "r²SCAN, with Bader's analysis of the density", "program": "our DFT code", "known_error": "In our tests on over 100 crystals, our DFT code's and VASP's mean charges of an element differed by 0.01 e in the median, and by about 0.3 e at most, in perchlorates, where our DFT code's match a calculation with all the electrons."}, "notes": ["A Bader charge is not an oxidation state: in a salt it's usually smaller, and in an alloy it also counts how the atoms share the space.", "Our own script averages the atoms' charges, and gives any maximum of the density on a bond between two like atoms of a non-metal or metalloid to those atoms.", "Electrons between the atoms, as in an electride, count as an atom's unless the density has a maximum there.", "The values leave out spin–orbit coupling.", "The remaining notes are on the crystal's structure and ground state.", "r²SCAN can give a metal moments that are too large, or that the real one lacks, and can choose the wrong order."], "caution": "The crystal's structure or ground state is in some doubt; see the notes after the results.", "values": {"mean_charges_e": {"Fe": 0.2, "Bi": -0.1}, "mean_basin_volumes_Å3": {"Fe": 15.2, "Bi": 28.2}}, "structure": {"cell": {"a": 7.178, "c": 5.566}, "sites": [["Fe", "4a", 0, 0, 0.25], ["Bi", "8h", 0.1651, 0.6651, 0]], "relaxed_in": "r²SCAN", "starting_structure": "a calculated one from the Open Quantum Materials Database"}, "ground_state": {"method": "r²SCAN", "program": "our DFT code", "energy_above_hull_meV_per_atom": 360, "magnetic_order": "antiferromagnetic"}, "notes_on_the_results": {"notes": ["The remaining notes are on the crystal's structure and ground state.", "In its magnetic order, a distortion strains the crystal by up to 1.9%, which is averaged out in the structure that is given."]}, "run_times": {"this_property": ["Our DFT code, r²SCAN single point with Bader charges (12 atoms, 320 k-points, spin-polarised): 43 s on 16 vCPUs (AMD EPYC)."]}}